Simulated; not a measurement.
{"material": "amorphous SiO₂/largely crystalline HfO₂ with an oxide layer of 75% Ra and 25% Y", "family": "dipole layers between amorphous silica and largely crystalline hafnia", "design": {"dopant": "Ra", "codopant": "Y", "share": 25}, "added_cations_1e14_per_cm2": {"Ra": 5.44, "Y": 1.81}, "method": "Learned potentials made this structure. NEP89 quenched the two films, and PET-MAD relaxed them, and then, with every mass set to 25 u, melted the middle of the stack at 5000 K, held it at 3200 K for 4.5 ps, cooled it to 1400 K in 9 ps and then to 100 K, and relaxed it. r²SCAN at 500 eV (PAW, Γ point, dipole correction) then relaxed it for up to 12 steps, towards 0.12 eV/Å. Atoms tagged 0 stayed where the potentials put them, and those tagged 2 moved as one body. The undoped stacks' and crystalline oxides' values were calculated beforehand in the DFT code, with the same PAW files. A threshold shift is the vacuum step of a blank, which is the same stack with a layer of HfO₂, less this stack's.", "check_against_measurements": "This method missed its check: for six elements, differences between mean shifts were 0.32 V off, where 0.25 was allowed and predicting no change gives 0.44. That supports a large change's direction, and not its size. The other quantities are unchecked. No measured shift was compared for Ra. Measured with Y alone, in other stacks: −0.14 V for 0.1 nm of its oxide, and −0.22 V for 0.7 nm (Zheng et al., IEEE Transactions on Electron Devices, 2022).", "limits": "There is no silicon channel, gate metal or fixed charge, and the layer was put at the interface by hand. The potentials have no explicit long-range electrostatics. PET-MAD's energies favour large dipoles more than r²SCAN's do, so it probably exaggerates differences between layers. The slab's free faces can set its gap. The melt's height is fixed by an assumed volume for each oxide, which the added thickness mostly repeats.", "note": "This is one small glass. Its step scatters from glass to glass by 0.6 to 1.2 V, depending on the layer, so only the mean of many is a prediction. A state's shares are as the DFT code divides it among the atoms, and another division would give other shares.", "zero_of_the_shifts": "The blank only adds HfO₂ to HfO₂, which should shift nothing, yet its vacuum step lies 0.26 ± 0.05 V from that of the stack with no layer, for an unknown cause. So the zero of these shifts is unsure by about that much, and those from the blank were mostly more negative than the measured ones.", "threshold_shift_of_all_cells_V": {"mean": -0.952, "standard_error": 0.089, "cells": 128, "mean_from_the_stack_with_no_layer": -0.687}, "r2SCAN": {"vacuum_step_hafnia_less_silica_eV": -0.152, "slab_gap_eV": 3.981, "highest_filled_state_shares": {"O": 0.93, "Si": 0.01, "Hf": 0.01, "Ra": 0.02, "Y": 0.03}, "lowest_empty_state_shares": {"O": 0.66, "Si": 0.14, "Hf": 0.07, "Ra": 0.11, "Y": 0.02}, "threshold_shift_V": -1.488, "largest_force_left_eV_per_angstrom": 0.088, "dopants": {"Ra": {"effective_coordination_number": 6.32, "oxygen_bond_angstrom": 2.839, "share_of_its_oxygens_on_Si": 0.21, "share_of_its_oxygens_on_Hf": 0.76}, "Y": {"effective_coordination_number": 4.56, "oxygen_bond_angstrom": 2.214, "share_of_its_oxygens_on_Si": 0.56, "share_of_its_oxygens_on_Hf": 0.33}}, "Si_O_Si_bridges": 44, "oxygens_on_one_Si": 7, "O_O_bonds": 0}, "HSE06_on_that_structure": {"vacuum_step_hafnia_less_silica_eV": -0.26, "slab_gap_eV": 4.929}, "structure_from_the_learned_potentials": {"cell_angstrom": [10.5, 10.5, 30.0], "elements": "O O Si O Si O Si O O O O Si O Si O O Si O O O O O O Si O O O O Si O O O Si Si Si O O Si O O Si O Si O O Si Si O O Si O Si Si O Si Si O O O O O O O O O O O Si O O Si Si O O Hf Hf O O O Hf Hf O O O O Hf Hf O Hf O Hf Hf O O O O O O O Hf Hf O O O O O O O O O Hf Hf O O O Hf Hf O O Hf O Hf O O O O Hf O Hf Hf O Hf Hf O O O O O Hf O Hf O O O O Ra Y Ra Ra O O O O Ra Y O O Ra Ra O O", "tags": "00001100111011010101000000110000100001011011001110101111010001100100101011122122111212212221211121221111211112211212122221222111222112221212122111111111111111111", "positions_angstrom": [[2.664, 7.051, 7.6], [5.564, 3.476, 8.072], [6.219, 0.589, 7.102], [2.446, 10.055, 9.012], [5.567, 2.66, 11.596], [8.74, 0.814, 10.24], [6.163, 3.412, 6.571], [1.375, 8.033, 5.568], [8.707, 9.132, 11.584], [6.132, 8.512, 11.703], [0.243, 7.156, 12.195], [8.824, 4.387, 7.389], [6.746, 6.544, 10.218], [5.206, 10.095, 11.435], [7.292, 1.156, 8.214], [10.008, 4.673, 12.255], [5.41, 6.345, 6.078], [4.201, 7.179, 9.914], [6.736, 7.254, 5.768], [0.391, 10.134, 10.484], [0.376, 8.959, 7.819], [8.032, 5.595, 8.069], [9.531, 3.603, 8.63], [0.558, 3.048, 8.652], [3.46, 4.846, 8.65], [6.916, 9.828, 6.367], [5.773, 3.53, 12.888], [6.128, 10.438, 10.15], [0.179, 8.973, 6.221], [4.008, 6.889, 5.384], [3.392, 2.081, 8.672], [5.607, 4.732, 5.754], [0.924, 4.183, 11.429], [7.649, 8.38, 6.559], [3.836, 6.4, 8.527], [9.908, 4.815, 6.249], [5.872, 1.86, 6.105], [9.567, 0.012, 11.35], [5.21, 6.528, 7.676], [1.373, 7.913, 10.009], [9.688, 6.12, 13.023], [7.77, 8.082, 8.17], [5.411, 7.053, 11.015], [9.366, 6.865, 9.91], [9.162, 8.438, 5.922], [3.307, 0.58, 8.05], [7.94, 6.789, 9.121], [7.352, 9.133, 13.908], [9.855, 6.149, 14.597], [0.934, 4.253, 6.143], [0.876, 2.986, 10.267], [4.21, 3.451, 8.936], [7.247, 1.096, 9.804], [5.238, 1.069, 12.204], [1.064, 9.321, 9.248], [7.663, 8.389, 12.548], [0.987, 2.714, 5.522], [4.483, 3.317, 10.558], [1.383, 4.032, 7.673], [1.86, 5.415, 5.51], [4.829, 0.07, 7.798], [1.162, 5.475, 10.446], [6.862, 2.422, 10.644], [2.594, 0.757, 6.595], [7.766, 3.491, 6.59], [8.186, 6.834, 12.726], [0.278, 0.039, 5.714], [2.464, 6.873, 5.98], [4.7, 6.446, 12.303], [0.528, 1.597, 7.903], [0.324, 6.838, 10.561], [1.073, 1.298, 6.373], [2.43, 3.392, 17.423], [1.047, 0.758, 15.957], [9.616, 5.307, 20.202], [2.521, 8.716, 24.196], [1.051, 8.719, 22.802], [2.503, 3.705, 20.435], [9.022, 8.727, 22.595], [2.523, 1.714, 24.195], [9.079, 8.631, 20.401], [7.144, 8.473, 20.376], [5.121, 6.784, 20.937], [1.375, 10.468, 24.616], [10.265, 10.34, 21.02], [2.522, 5.212, 24.193], [10.439, 3.466, 23.08], [10.183, 3.319, 20.813], [7.776, 5.218, 24.18], [3.82, 6.965, 24.565], [5.185, 6.967, 23.09], [3.697, 1.816, 20.527], [3.819, 10.466, 24.57], [10.122, 1.895, 18.504], [8.953, 10.053, 18.972], [7.682, 4.764, 19.847], [9.022, 1.717, 22.598], [8.759, 6.954, 19.142], [1.054, 5.215, 22.797], [5.183, 10.466, 23.092], [3.886, 5.181, 20.462], [6.176, 7.381, 17.851], [2.492, 6.222, 14.029], [0.204, 4.82, 18.665], [3.768, 8.72, 22.609], [3.655, 2.774, 14.756], [10.434, 7.059, 20.968], [5.301, 5.137, 18.892], [5.097, 3.494, 20.922], [6.297, 8.718, 22.796], [5.186, 3.466, 23.089], [2.496, 9.782, 16.218], [8.633, 10.329, 16.213], [6.3, 1.715, 22.803], [3.546, 8.159, 16.907], [10.441, 6.967, 23.078], [6.732, 6.637, 19.632], [9.072, 6.97, 24.548], [6.629, 10.465, 24.614], [7.774, 8.718, 24.181], [9.025, 5.219, 22.594], [4.385, 6.474, 17.483], [1.375, 3.467, 24.616], [9.071, 10.47, 24.558], [3.771, 1.714, 22.609], [4.635, 0.068, 20.789], [10.184, 0.192, 17.325], [0.968, 9.147, 17.519], [7.777, 1.716, 24.185], [10.437, 10.47, 23.082], [3.82, 3.462, 24.565], [6.324, 3.303, 19.023], [9.285, 1.497, 20.338], [6.3, 5.218, 22.795], [6.63, 3.47, 24.611], [1.378, 6.964, 24.611], [3.013, 6.287, 18.992], [9.07, 3.468, 24.551], [1.265, 3.08, 18.966], [3.771, 5.213, 22.609], [4.149, 2.636, 16.645], [1.053, 1.718, 22.8], [6.631, 6.969, 24.609], [7.434, 1.815, 19.782], [2.388, 9.232, 14.334], [2.39, 8.919, 20.198], [2.631, 7.809, 12.739], [1.35, 5.815, 16.289], [1.986, 1.274, 13.303], [3.778, 9.481, 11.635], [9.807, 0.796, 12.708], [2.063, 3.833, 12.474], [4.299, 5.177, 16.035], [8.149, 7.747, 15.995], [3.971, 4.687, 13.741], [2.041, 1.222, 19.638], [4.647, 2.147, 18.795], [6.09, 10.225, 18.575], [7.681, 1.372, 14.34], [3.956, 0.617, 16.574], [6.194, 2.968, 17.039]]}, "structure_after_r2SCAN": {"cell_angstrom": [10.5, 10.5, 30.0], "elements": "O O Si O Si O Si O O O O Si O Si O O Si O O O O O O Si O O O O Si O O O Si Si Si O O Si O O Si O Si O O Si Si O O Si O Si Si O Si Si O O O O O O O O O O O Si O O Si Si O O Hf Hf O O O Hf Hf O O O O Hf Hf O Hf O Hf Hf O O O O O O O Hf Hf O O O O O O O O O Hf Hf O O O Hf Hf O O Hf O Hf O O O O Hf O Hf Hf O Hf Hf O O O O O Hf O Hf O O O O Ra Y Ra Ra O O O O Ra Y O O Ra Ra O O", "tags": "00001100111011010101000000110000100001011011001110101111010001100100101011122122111212212221211121221111211112211212122221222111222112221212122111111111111111111", "positions_angstrom": [[2.664, 7.051, 7.6], [5.564, 3.476, 8.072], [6.219, 0.589, 7.102], [2.446, 10.055, 9.012], [5.643, 2.635, 11.561], [8.803, 0.756, 10.186], [6.163, 3.412, 6.571], [1.375, 8.033, 5.568], [8.689, 9.089, 11.538], [6.14, 8.46, 11.691], [0.259, 7.092, 12.159], [8.824, 4.387, 7.389], [6.777, 6.531, 10.192], [5.252, 10.062, 11.407], [7.292, 1.156, 8.214], [9.99, 4.628, 12.135], [5.41, 6.345, 6.078], [4.224, 7.174, 9.9], [6.736, 7.254, 5.768], [0.414, 10.034, 10.5], [0.376, 8.959, 7.819], [8.032, 5.595, 8.069], [9.531, 3.603, 8.63], [0.558, 3.048, 8.652], [3.46, 4.846, 8.65], [6.916, 9.828, 6.367], [5.89, 3.535, 12.817], [6.208, 10.378, 10.136], [0.179, 8.973, 6.221], [4.008, 6.889, 5.384], [3.392, 2.081, 8.672], [5.607, 4.732, 5.754], [0.932, 4.125, 11.409], [7.649, 8.38, 6.559], [3.836, 6.4, 8.527], [9.908, 4.815, 6.249], [5.872, 1.86, 6.105], [9.581, -0.048, 11.34], [5.21, 6.528, 7.676], [1.418, 7.841, 9.947], [9.691, 6.039, 12.959], [7.77, 8.082, 8.17], [5.445, 7.02, 10.996], [9.42, 6.838, 9.852], [9.162, 8.438, 5.922], [3.307, 0.58, 8.05], [7.972, 6.79, 9.12], [7.339, 9.083, 13.882], [9.874, 5.953, 14.519], [0.934, 4.253, 6.143], [0.887, 2.943, 10.238], [4.21, 3.451, 8.936], [7.303, 1.052, 9.799], [5.301, 1.049, 12.146], [1.087, 9.274, 9.252], [7.676, 8.349, 12.538], [0.987, 2.714, 5.522], [4.53, 3.297, 10.54], [1.383, 4.032, 7.673], [1.86, 5.415, 5.51], [4.829, 0.07, 7.798], [1.214, 5.423, 10.431], [6.922, 2.395, 10.596], [2.594, 0.757, 6.595], [7.766, 3.491, 6.59], [8.211, 6.797, 12.694], [0.278, 0.039, 5.714], [2.464, 6.873, 5.98], [4.738, 6.349, 12.242], [0.528, 1.597, 7.903], [0.366, 6.782, 10.537], [1.073, 1.298, 6.373], [2.643, 3.094, 17.217], [1.338, 0.558, 15.9], [9.82, 4.924, 19.961], [2.771, 8.325, 23.923], [1.3, 8.328, 22.529], [2.755, 3.289, 20.221], [9.271, 8.336, 22.322], [2.773, 1.323, 23.922], [9.321, 8.258, 20.125], [7.398, 8.092, 20.129], [5.369, 6.382, 20.679], [1.625, 10.076, 24.343], [10.51, 9.97, 20.75], [2.772, 4.821, 23.92], [10.688, 3.074, 22.807], [10.408, 2.947, 20.592], [8.025, 4.826, 23.907], [4.07, 6.573, 24.292], [5.435, 6.575, 22.817], [3.962, 1.406, 20.248], [4.068, 10.074, 24.298], [10.342, 1.579, 18.313], [9.146, 9.717, 18.736], [7.894, 4.416, 19.552], [9.272, 1.325, 22.325], [8.994, 6.595, 18.839], [1.303, 4.823, 22.524], [5.432, 10.075, 22.819], [4.125, 4.78, 20.207], [6.362, 7.06, 17.602], [2.532, 6.115, 13.966], [0.432, 4.437, 18.461], [4.017, 8.329, 22.336], [3.833, 2.536, 14.534], [10.667, 6.669, 20.696], [5.496, 4.789, 18.607], [5.359, 3.112, 20.651], [6.547, 8.326, 22.523], [5.436, 3.074, 22.816], [2.689, 9.531, 16.072], [8.794, 10.278, 16.033], [6.549, 1.323, 22.53], [3.698, 7.961, 16.955], [10.69, 6.575, 22.805], [6.963, 6.297, 19.346], [9.322, 6.578, 24.275], [6.879, 10.073, 24.341], [8.024, 8.326, 23.908], [9.275, 4.827, 22.322], [4.542, 6.199, 17.304], [1.625, 3.075, 24.343], [9.32, 10.078, 24.285], [4.021, 1.322, 22.336], [4.911, -0.306, 20.546], [10.368, -0.088, 17.109], [0.991, 8.73, 17.136], [8.026, 1.324, 23.912], [10.687, 10.078, 22.81], [4.069, 3.07, 24.292], [6.552, 2.96, 18.739], [9.478, 1.124, 20.096], [6.549, 4.826, 22.522], [6.88, 3.078, 24.338], [1.627, 6.572, 24.338], [3.188, 5.922, 18.819], [9.32, 3.077, 24.278], [1.514, 2.708, 18.747], [4.021, 4.821, 22.336], [4.318, 2.331, 16.403], [1.303, 1.326, 22.527], [6.881, 6.577, 24.336], [7.654, 1.482, 19.5], [2.59, 9.075, 14.198], [2.644, 8.491, 19.947], [2.713, 7.64, 12.658], [1.378, 5.769, 16.309], [2.082, 1.072, 13.14], [3.816, 9.464, 11.557], [9.847, 0.732, 12.679], [2.055, 3.736, 12.444], [4.377, 4.966, 15.84], [8.381, 7.652, 15.902], [3.974, 4.536, 13.655], [2.326, 0.816, 19.314], [4.892, 1.8, 18.524], [6.315, 9.898, 18.225], [7.641, 1.363, 14.331], [4.22, 0.324, 16.314], [6.408, 2.668, 16.738]]}, "run_times": ["melt and quench of 2 cells with the learned potential PET-MAD, 64 runs (161 atoms): 4,298 to 8,013 s each on 4 vCPUs (AMD EPYC).", "r²SCAN relaxation, 128 runs (161 atoms): 317 to 2,439 s each on 16 vCPUs (AMD EPYC, Intel Xeon).", "HSE06 single point, 4 runs (161 atoms): 705 to 939 s each on 16 vCPUs (AMD EPYC, Intel Xeon)."]}